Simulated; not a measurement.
{"material": "amorphous Si₅₈Al₄₂ oxynitride with 49% N", "family": "silicate glasses and oxynitrides", "design": {"base": "Si", "second": "Al", "second_percent": 42, "third": null, "third_percent": 0, "fourth": null, "fourth_percent": 0, "nitrogen": 49}, "nominal_atomic_percent": {"Al": 17.23, "N": 28.9, "O": 30.08, "Si": 23.79}, "method": "One cell of this glass, which learned potentials quenched from the melt and DFT then relaxed. One cell's values scatter about the glass's. Springs kept the hot anions from pairing. So fast a quench leaves more disorder than a real glass has, and the composition may really crystallise or unmix. VASP then calculated the cells in r²SCAN+rVV10 at one k-point, without spin. A cell counts as relaxed if no force is over 0.15 eV/Å. A learned potential proposes how the ions follow a strain or a field, and directions in which it slides are pinned. That can leave one cell's modulus a fifth too high. The moduli are Voigt's averages, an upper bound. Neighbours are counted within 1.32 times the cation's usual distance to its three nearest anions, and their means are over the cations. The mean bond length averages each kind of bond's median. The formation energy is from the elements' crystals and molecules, whose runs had their own cutoff and k-meshes, with no correction. The electrons' responses are plain r²SCAN's. The spectrum is of independent electrons on a finer mesh, with the empty bands raised by HSE06's shift. Tauc's line is fitted where α is 30,000 to 200,000 per cm, and no gap is given where it ends well below the cells' lowest transitions. The index is at 633 nm, from ε∞ in a finite field, with that spectrum's dispersion.", "check_against_measurements": {"summary": "Against measurements on dense films and bulk glasses of oxides and oxynitrides, this method's mean error, and its root-mean-square error in a change, were: density 1% low and 5% (45 cases); Young's modulus 18% low and 21% (29 cases); index 1% high and 3% (34 cases); dielectric constant κ 3% low and 37% (76 cases); Tauc gap 13% low and 23% (31 cases, and 1 with no value). Over amorphous materials of all sorts, they were 1% high and 2% for 50 bond lengths, and 1% high and 13% for 53 coordination numbers. No formation energy or thermal conductivity was compared.", "properties": {"density": {"bar": "met", "least_change_taken_as_resolved": "12%"}, "Young's modulus": {"bar": "missed, with an error in a change of 21% (23% among films), against a bar of 11% and 64% for predicting no change", "least_change_taken_as_resolved": "26%"}, "refractive index": {"bar": "missed, with an error in a change of 4.1% among films, against a bar of 3.5% and 19% for predicting no change", "least_change_taken_as_resolved": "7%"}, "dielectric constant κ": {"bar": "missed, with an error in a change of 37% (45% among films), against a bar of 15% and 90% for predicting no change", "least_change_taken_as_resolved": "45%"}, "Tauc gap": {"bar": "missed, with an error in a change of 23%, against a bar of 9% and 39% for predicting no change", "least_change_taken_as_resolved": "26%"}, "mean bond length": {"bar": "missed, with an error in a change of 2.7% among films, against a bar of 2% and 22% for predicting no change", "least_change_taken_as_resolved": "4%"}, "mean coordination number": {"bar": "missed, with an error in a change of 13% (15% among films), against a bar of 10% and 69% for predicting no change", "least_change_taken_as_resolved": "17%"}}}, "atoms_in_the_cell": {"Al": 17, "N": 29, "O": 30, "Si": 24}, "density_g_per_cm3": 2.982, "youngs_modulus_gpa": 160.647, "mean_coordination": 4.122, "mean_bond_length_angstrom": 1.76, "formation_energy_ev_per_atom": -2.05, "bulk_modulus_gpa": 118.814, "shear_modulus_gpa": 63.016, "failures": [], "structure_from_the_learned_potential": {"cubic_cell_side_angstrom": 10.409, "positions_angstrom": {"Al": [[4.826, 1.962, 6.104], [8.445, 1.116, 6.273], [7.628, 6.581, 8.002], [5.407, 6.217, 0.101], [1.171, 9.094, 9.876], [6.887, 2.925, 4.116], [6.729, 5.987, 5.061], [5.442, 7.955, 3.261], [0.347, 7.247, 7.879], [8.075, 9.196, 8.346], [1.502, 9.55, 4.74], [3.391, 3.711, 3.874], [1.871, 6.53, 4.806], [1.823, 2.118, 5.835], [0.041, 7.779, 3.298], [4.14, 8.932, 0.424], [9.695, 3.975, 9.776]], "N": [[5.161, 8.426, 5.04], [7.02, 5.456, 6.78], [4.359, 0.041, 9.901], [7.108, 1.797, 2.493], [1.415, 0.358, 6.075], [8.264, 6.968, 4.656], [10.14, 7.729, 1.532], [2.011, 0.801, 8.676], [7.871, 2.59, 7.505], [4.379, 5.114, 1.195], [4.147, 9.344, 7.495], [4.436, 1.759, 7.866], [9.371, 5.388, 0.49], [3.181, 3.365, 9.775], [4.528, 7.556, 9.8], [9.786, 4.312, 5.653], [7.788, 9.699, 5.877], [9.043, 7.757, 7.342], [2.637, 3.097, 2.248], [7.147, 0.304, 8.92], [1.848, 8.053, 3.437], [10.311, 10.243, 0.098], [1.436, 3.225, 7.303], [6.977, 4.349, 1.451], [9.502, 0.56, 7.807], [8.555, 2.321, 10.373], [2.132, 0.216, 3.143], [0.555, 2.701, 9.91], [0.96, 2.442, 4.298]], "O": [[7.055, 5.846, 9.597], [8.635, 9.833, 2.06], [1.633, 5.37, 0.852], [8.562, 2.069, 4.755], [5.207, 3.646, 3.414], [5.612, 6.189, 3.539], [10.147, 8.82, 4.797], [3.45, 2.481, 5.193], [6.566, 9.489, 3.409], [2.405, 8.089, 5.752], [8.45, 8.459, 9.957], [9.52, 4.156, 3.201], [5.845, 2.214, 10.364], [9.924, 4.959, 8.321], [0.763, 7.236, 9.65], [2.37, 9.016, 0.757], [0.146, 1.75, 1.972], [4.406, 6.936, 7.12], [6.591, 8.076, 8.084], [6.672, 6.84, 1.353], [4.223, 8.706, 2.206], [2.949, 5.249, 4.493], [5.638, 4.003, 8.422], [6.039, 3.197, 5.813], [7.501, 4.614, 4.252], [5.725, 0.796, 5.191], [0.221, 6.221, 4.079], [1.098, 6.087, 6.72], [6.307, 10.132, 1.008], [1.015, 8.958, 8.081]], "Si": [[7.208, 0.12, 2.293], [3.667, 0.316, 8.379], [6.282, 9.713, 5.081], [4.684, 2.911, 9.102], [7.751, 5.73, 0.718], [1.56, 1.84, 2.819], [0.339, 6.373, 0.621], [2.877, 4.216, 0.954], [1.857, 2.576, 8.866], [9.295, 9.035, 0.79], [8.808, 8.263, 5.663], [3.937, 8.22, 6.2], [0.787, 0.135, 7.591], [9.166, 5.374, 4.382], [5.569, 4.889, 2.403], [8.301, 1.526, 8.735], [10.21, 1.504, 0.431], [6.757, 3.86, 7.172], [7.187, 2.713, 1.059], [4.96, 7.983, 8.269], [5.942, 0.502, 10.038], [0.393, 4.561, 6.971], [9.877, 3.119, 4.407], [2.546, 9.158, 2.435]]}}, "structure_relaxed_by_dft": {"cubic_cell_side_angstrom": 10.398, "positions_angstrom": {"Al": [[4.821, 1.971, 6.093], [8.428, 1.103, 6.253], [7.62, 6.582, 8.0], [5.386, 6.216, 0.103], [1.177, 9.099, 9.86], [6.875, 2.918, 4.11], [6.723, 5.96, 5.055], [5.461, 7.933, 3.238], [0.353, 7.243, 7.872], [8.077, 9.198, 8.342], [1.513, 9.534, 4.731], [3.391, 3.704, 3.867], [1.867, 6.52, 4.796], [1.829, 2.114, 5.827], [0.029, 7.775, 3.304], [4.148, 8.93, 0.431], [9.69, 3.971, 9.796]], "N": [[5.14, 8.42, 5.015], [7.023, 5.452, 6.774], [4.349, 0.042, 9.882], [7.085, 1.799, 2.493], [1.454, 0.351, 6.071], [8.254, 6.958, 4.65], [10.124, 7.726, 1.536], [2.001, 0.799, 8.675], [7.876, 2.578, 7.477], [4.365, 5.115, 1.203], [4.136, 9.338, 7.475], [4.43, 1.763, 7.855], [9.352, 5.394, 0.501], [3.181, 3.363, 9.765], [4.51, 7.553, 9.783], [9.784, 4.298, 5.645], [7.772, 9.689, 5.862], [9.034, 7.754, 7.339], [2.637, 3.086, 2.246], [7.145, 0.309, 8.922], [1.843, 8.029, 3.425], [10.289, 10.235, 0.084], [1.439, 3.213, 7.294], [6.956, 4.351, 1.445], [9.486, 0.537, 7.782], [8.547, 2.33, 10.365], [2.141, 0.21, 3.144], [0.562, 2.698, 9.909], [0.958, 2.426, 4.293]], "O": [[7.037, 5.869, 9.597], [8.624, 9.832, 2.057], [1.626, 5.359, 0.835], [8.547, 2.06, 4.74], [5.2, 3.634, 3.41], [5.601, 6.169, 3.553], [10.138, 8.816, 4.802], [3.446, 2.481, 5.18], [6.561, 9.474, 3.403], [2.392, 8.074, 5.74], [8.427, 8.449, 9.95], [9.53, 4.155, 3.189], [5.833, 2.211, 10.355], [9.914, 4.934, 8.327], [0.757, 7.239, 9.642], [2.372, 9.02, 0.752], [0.146, 1.729, 1.976], [4.393, 6.929, 7.109], [6.584, 8.077, 8.06], [6.652, 6.848, 1.382], [4.22, 8.678, 2.206], [2.954, 5.244, 4.481], [5.658, 3.991, 8.425], [6.035, 3.202, 5.805], [7.502, 4.602, 4.237], [5.71, 0.799, 5.18], [0.214, 6.221, 4.091], [1.094, 6.075, 6.718], [6.282, 10.116, 1.011], [1.027, 8.946, 8.066]], "Si": [[7.192, 0.124, 2.291], [3.657, 0.32, 8.363], [6.264, 9.7, 5.071], [4.679, 2.915, 9.09], [7.736, 5.736, 0.728], [1.565, 1.829, 2.817], [0.333, 6.374, 0.624], [2.875, 4.208, 0.956], [1.858, 2.576, 8.86], [9.282, 9.027, 0.789], [8.791, 8.256, 5.661], [3.927, 8.211, 6.183], [0.793, 0.136, 7.572], [9.156, 5.366, 4.382], [5.556, 4.882, 2.405], [8.296, 1.53, 8.721], [10.201, 1.501, 0.432], [6.765, 3.856, 7.164], [7.174, 2.715, 1.06], [4.953, 7.983, 8.257], [5.929, 0.498, 10.024], [0.392, 4.546, 6.969], [9.87, 3.108, 4.395], [2.547, 9.138, 2.432]]}}, "run_times": ["melt and quench on the learned potential PET-MAD-S 1.6 (with VASP's single points, to correct its pressure), 6 runs (95 to 100 atoms): 4,828 to 6,425 s each on 4 vCPUs (AMD EPYC).", "r²SCAN+rVV10 relaxation in VASP, 6 runs (95 to 100 atoms): 164 to 657 s each on 16 vCPUs (AMD EPYC, Intel Xeon).", "r²SCAN response to a field in VASP, 4 runs (95 to 100 atoms): 404 to 1,115 s each on 16 vCPUs (AMD EPYC, Intel Xeon).", "r²SCAN+rVV10 force constants in VASP, 4 runs (95 to 100 atoms): 310 to 602 s each on 16 vCPUs (AMD EPYC, Intel Xeon).", "r²SCAN+rVV10 elastic constants in VASP, 5 runs (100 atoms): 462 to 1,228 s each on 16 vCPUs (AMD EPYC, Intel Xeon).", "HSE06 levels in VASP, 4 runs (95 to 100 atoms): 92 to 183 s each on 16 vCPUs (AMD EPYC, Intel Xeon).", "r²SCAN optical spectrum in VASP, 4 runs (95 to 100 atoms): 316 to 726 s each on 16 vCPUs (AMD EPYC, Intel Xeon).", "r²SCAN+rVV10 elastic constants in VASP, with no result: 852 s on 16 vCPUs (AMD EPYC)."]}